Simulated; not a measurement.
{"material": "amorphous SiO₂/largely crystalline HfO₂ with an oxide layer of 75% Gd and 25% Zr", "family": "dipole layers between amorphous silica and largely crystalline hafnia", "design": {"dopant": "Zr", "codopant": "Gd", "share": 75}, "added_cations_1e14_per_cm2": {"Gd": 5.44, "Zr": 1.81}, "method": "Learned potentials made this structure. NEP89 quenched the two films, and PET-MAD relaxed them, and then, with every mass set to 25 u, melted the middle of the stack at 5000 K, held it at 3200 K for 4.5 ps, cooled it to 1400 K in 9 ps and then to 100 K, and relaxed it. r²SCAN in VASP at 420 eV (PAW, Γ point, dipole correction) then relaxed it for up to 12 steps, towards 0.12 eV/Å. Atoms tagged 0 stayed where the potentials put them, and those tagged 2 moved as one body. A threshold shift is the vacuum step of a blank, which is the same stack with a layer of HfO₂, less this stack's. The learned potential is poor for open 4f shells, so it melted Y in place of Gd, and only the DFT relaxation tells the two apart. There Gd is trivalent, with its 4f electrons held in the core, so their levels are left out of the gap. Our DFT code has no PAW file of Eu, Gd or Yb with 4f in the core, so VASP calculated these cells. The undoped ones are our DFT code's.", "check_against_measurements": "This method missed its check: for six elements, differences between mean shifts were 0.32 V off, where 0.25 was allowed and predicting no change gives 0.44. That supports a large change's direction, and not its size. The other quantities are unchecked. Measured with Gd alone, in other stacks: about −0.35 V from a cap of unknown dose, though +0.11 V without the gate's silicon overlayer (Caraveo-Frescas et al., Applied Physics Letters, 2012). No measured shift was compared for Zr.", "limits": "There is no silicon channel, gate metal or fixed charge, and the layer was put at the interface by hand. The potentials have no explicit long-range electrostatics. PET-MAD's energies favour large dipoles more than r²SCAN's do, so it probably exaggerates differences between layers. The slab's free faces can set its gap. The melt's height is fixed by an assumed volume for each oxide, which the added thickness mostly repeats.", "note": "This is one small glass. Its step scatters from glass to glass by 0.6 to 1.2 V, depending on the layer, so only the mean of many is a prediction. A state's shares are of its weight inside VASP's PAW spheres, and another division would give other shares.", "zero_of_the_shifts": "The blank only adds HfO₂ to HfO₂, which should shift nothing, yet its vacuum step lies 0.26 ± 0.05 V from that of the stack with no layer, for an unknown cause. So the zero of these shifts is unsure by about that much, and those from the blank were mostly more negative than the measured ones. This layer's mean shift is negative from the blank and positive from the stack with no layer, so the calculation doesn't show which way it moves a threshold.", "threshold_shift_of_all_cells_V": {"mean": -0.244, "standard_error": 0.07, "cells": 128, "mean_from_the_stack_with_no_layer": 0.021}, "r2SCAN": {"vacuum_step_hafnia_less_silica_eV": -1.144, "slab_gap_eV": 3.857, "highest_filled_state_shares": {"O": 0.92, "Si": 0.0, "Hf": 0.07, "Gd": 0.01, "Zr": 0.0}, "lowest_empty_state_shares": {"O": 0.13, "Si": 0.01, "Hf": 0.31, "Gd": 0.02, "Zr": 0.53}, "threshold_shift_V": -0.001, "largest_force_left_eV_per_angstrom": 0.077, "dopants": {"Gd": {"effective_coordination_number": 5.2, "oxygen_bond_angstrom": 2.289, "share_of_its_oxygens_on_Si": 0.46, "share_of_its_oxygens_on_Hf": 0.58}, "Zr": {"effective_coordination_number": 5.43, "oxygen_bond_angstrom": 2.081, "share_of_its_oxygens_on_Si": 0.36, "share_of_its_oxygens_on_Hf": 0.55}}, "Si_O_Si_bridges": 40, "oxygens_on_one_Si": 16, "O_O_bonds": 0}, "structure_from_the_learned_potentials": {"cell_angstrom": [10.5, 10.5, 29.0], "elements": "O O O O O O O O O Si O O Si Si O Si Si Si O O O O O O O Si O O O O O Si O O O O O O O O O O Si Si Si O Si O O O Si O O O Si Si O O Si Si Si O Si O Si Si O O Si O Si Si O Hf O O Hf Hf Hf O O Hf Hf O O O O Hf O O O O Hf Hf Hf Hf Hf O O O O Hf Hf O O O Hf O Hf O O O Hf Hf O O Hf O O Hf O Hf O O O Hf Hf O O O O O O Hf O O O O O O O O O O O Gd O Zr O Gd O O O Gd O O Gd O O O O O Gd Zr Gd", "tags": "011011101101010001010010001001110010000111001101111111010001000001001111211122121221111211221111112221122222122211212222221212211111221222121111111111111111111111111", "positions_angstrom": [[2.528, 2.356, 7.677], [2.706, 8.054, 10.947], [6.52, 0.083, 11.949], [9.384, 2.866, 5.404], [1.661, 0.681, 11.925], [3.025, 4.663, 12.627], [10.094, 0.011, 10.541], [5.701, 1.542, 8.063], [4.281, 2.078, 10.427], [2.568, 8.578, 9.403], [9.777, 0.232, 5.674], [10.362, 7.88, 9.949], [1.121, 2.605, 8.451], [7.201, 2.627, 14.645], [4.651, 5.591, 5.135], [5.046, 5.304, 8.289], [5.757, 1.38, 6.45], [9.531, 9.259, 9.678], [10.267, 6.33, 7.49], [5.047, 0.012, 17.977], [6.161, 8.542, 7.792], [0.676, 4.146, 8.295], [4.37, 7.092, 12.999], [8.3, 8.687, 6.123], [2.06, 7.514, 8.275], [2.782, 2.344, 6.059], [3.473, 1.828, 16.542], [6.246, 7.569, 5.349], [6.214, 5.723, 7.257], [8.137, 9.016, 10.405], [1.758, 9.989, 9.392], [10.117, 6.398, 10.62], [2.756, 3.814, 5.371], [6.211, 10.37, 5.975], [6.876, 2.195, 10.443], [10.495, 1.789, 7.61], [9.468, 9.701, 8.129], [2.093, 6.323, 5.966], [4.251, 1.66, 5.837], [4.009, 9.073, 8.912], [1.226, 2.095, 9.968], [5.796, 8.432, 10.652], [6.706, 8.83, 6.295], [8.045, 3.649, 5.991], [2.988, 7.792, 12.526], [6.483, 2.387, 13.181], [3.29, 5.213, 5.953], [2.654, 9.312, 15.981], [8.071, 3.965, 14.541], [4.856, 6.608, 9.206], [4.574, 1.866, 15.344], [5.518, 4.009, 9.124], [8.737, 1.563, 12.342], [9.555, 6.534, 12.121], [1.117, 7.121, 7.004], [7.204, 1.582, 11.911], [1.428, 1.684, 5.41], [7.371, 4.934, 5.163], [9.78, 4.975, 8.256], [1.115, 0.523, 10.44], [6.162, 5.963, 5.652], [6.855, 2.518, 6.014], [9.676, 9.382, 6.558], [8.59, 4.231, 7.431], [10.389, 1.69, 5.978], [5.313, 8.165, 9.12], [3.717, 4.89, 7.484], [0.492, 8.458, 6.313], [6.992, 9.082, 11.524], [9.167, 5.479, 9.664], [5.541, 2.413, 9.481], [2.06, 9.796, 14.55], [3.491, 9.142, 23.865], [0.501, 4.454, 18.539], [9.177, 5.568, 17.938], [6.003, 5.337, 17.609], [1.742, 2.741, 23.435], [1.743, 7.99, 23.433], [1.912, 2.806, 15.427], [6.994, 6.701, 23.801], [2.153, 3.381, 19.032], [3.491, 5.326, 22.334], [5.242, 7.989, 23.433], [7.653, 7.916, 18.707], [3.049, 4.507, 15.926], [6.766, 8.974, 16.15], [7.37, 5.078, 20.089], [10.496, 0.076, 22.334], [8.762, 10.479, 17.708], [1.741, 5.98, 18.115], [10.49, 3.892, 23.858], [5.241, 9.456, 22.045], [1.424, 1.61, 19.74], [5.397, 1.234, 19.642], [6.974, 3.874, 18.533], [9.245, 4.89, 15.873], [9.646, 1.764, 17.232], [0.117, 1.642, 15.569], [10.493, 6.702, 23.801], [3.494, 1.452, 23.807], [1.743, 4.205, 22.043], [6.854, 7.098, 16.87], [3.0, 10.179, 17.763], [8.745, 9.46, 22.041], [1.744, 1.479, 21.853], [8.746, 6.731, 21.847], [8.742, 2.739, 23.428], [10.493, 9.144, 23.859], [8.834, 9.678, 19.562], [6.99, 3.89, 23.854], [5.239, 1.477, 21.847], [6.994, 1.45, 23.798], [8.786, 6.532, 19.685], [1.813, 7.109, 19.765], [5.242, 6.728, 21.85], [5.884, 2.852, 15.678], [5.241, 2.74, 23.428], [8.742, 4.209, 22.04], [8.748, 1.48, 21.845], [10.492, 5.325, 22.333], [1.745, 6.727, 21.85], [6.993, 0.074, 22.332], [10.44, 0.204, 20.233], [3.492, 3.893, 23.861], [0.481, 9.419, 14.201], [6.991, 5.326, 22.333], [3.492, 0.075, 22.338], [0.077, 5.529, 20.214], [1.3, 0.757, 17.927], [5.381, 6.864, 15.497], [2.665, 8.652, 18.916], [3.364, 0.734, 19.862], [1.745, 9.454, 22.041], [8.744, 7.992, 23.429], [7.932, 1.332, 15.354], [3.492, 6.7, 23.805], [10.493, 1.451, 23.805], [5.24, 4.207, 22.038], [3.341, 5.825, 20.144], [6.993, 9.142, 23.858], [7.016, 10.482, 20.217], [10.18, 2.611, 19.031], [8.39, 3.354, 17.083], [2.182, 0.896, 14.416], [3.148, 9.206, 13.419], [4.336, 5.164, 14.346], [7.334, 8.409, 12.978], [1.096, 5.185, 12.802], [0.437, 3.845, 16.592], [10.474, 1.104, 13.445], [10.135, 8.085, 19.708], [5.255, 0.403, 15.156], [0.955, 5.513, 10.837], [5.413, 8.681, 14.283], [10.465, 5.68, 14.515], [5.15, 3.222, 19.207], [3.053, 2.459, 12.109], [1.086, 3.156, 13.518], [8.338, 6.727, 15.64], [3.889, 2.724, 14.146], [1.703, 7.085, 13.197], [6.931, 1.768, 18.331], [9.553, 7.633, 13.911], [6.745, 0.347, 16.792], [3.734, 4.766, 18.266]]}, "structure_after_r2SCAN": {"cell_angstrom": [10.5, 10.5, 29.0], "elements": "O O O O O O O O O Si O O Si Si O Si Si Si O O O O O O O Si O O O O O Si O O O O O O O O O O Si Si Si O Si O O O Si O O O Si Si O O Si Si Si O Si O Si Si O O Si O Si Si O Hf O O Hf Hf Hf O O Hf Hf O O O O Hf O O O O Hf Hf Hf Hf Hf O O O O Hf Hf O O O Hf O Hf O O O Hf Hf O O Hf O O Hf O Hf O O O Hf Hf O O O O O O Hf O O O O O O O O O O O Gd O Zr O Gd O O O Gd O O Gd O O O O O Gd Zr Gd", "tags": "011011101101010001010010001001110010000111001101111111010001000001001111211122121221111211221111112221122222122211212222221212211111221222121111111111111111111111111", "positions_angstrom": [[2.528, 2.356, 7.677], [2.648, 8.096, 10.919], [6.47, 0.09, 11.924], [9.384, 2.866, 5.404], [1.683, 0.656, 11.891], [2.957, 4.711, 12.592], [10.096, -0.011, 10.569], [5.701, 1.542, 8.063], [4.24, 2.059, 10.364], [2.551, 8.602, 9.374], [9.777, 0.232, 5.674], [10.32, 7.878, 9.942], [1.121, 2.605, 8.451], [7.108, 2.648, 14.576], [4.651, 5.591, 5.135], [5.046, 5.304, 8.289], [5.757, 1.38, 6.45], [9.51, 9.263, 9.674], [10.267, 6.33, 7.49], [4.941, 0.042, 17.886], [6.161, 8.542, 7.792], [0.676, 4.146, 8.295], [4.307, 7.125, 12.939], [8.3, 8.687, 6.123], [2.06, 7.514, 8.275], [2.782, 2.344, 6.059], [3.384, 1.892, 16.509], [6.246, 7.569, 5.349], [6.214, 5.723, 7.257], [8.086, 9.065, 10.347], [1.725, 10.004, 9.329], [10.082, 6.395, 10.601], [2.756, 3.814, 5.371], [6.211, 10.37, 5.975], [6.834, 2.197, 10.399], [10.495, 1.789, 7.61], [9.468, 9.701, 8.129], [2.093, 6.323, 5.966], [4.251, 1.66, 5.837], [3.998, 9.095, 8.895], [1.198, 2.091, 9.966], [5.763, 8.433, 10.638], [6.706, 8.83, 6.295], [8.045, 3.649, 5.991], [2.919, 7.822, 12.494], [6.373, 2.394, 13.121], [3.29, 5.213, 5.953], [2.593, 9.379, 15.939], [7.981, 3.983, 14.455], [4.837, 6.616, 9.19], [4.486, 1.91, 15.31], [5.502, 4.013, 9.12], [8.656, 1.628, 12.273], [9.52, 6.51, 12.1], [1.117, 7.121, 7.004], [7.126, 1.603, 11.869], [1.428, 1.684, 5.41], [7.371, 4.934, 5.163], [9.78, 4.975, 8.256], [1.113, 0.511, 10.418], [6.162, 5.963, 5.652], [6.855, 2.518, 6.014], [9.676, 9.382, 6.558], [8.59, 4.231, 7.431], [10.389, 1.69, 5.978], [5.293, 8.172, 9.106], [3.717, 4.89, 7.484], [0.492, 8.458, 6.313], [6.962, 9.097, 11.482], [9.134, 5.477, 9.647], [5.509, 2.415, 9.451], [2.018, 9.853, 14.502], [3.333, 9.238, 23.729], [0.386, 4.52, 18.439], [9.065, 5.608, 17.835], [5.939, 5.357, 17.462], [1.584, 2.838, 23.298], [1.585, 8.087, 23.296], [1.814, 2.839, 15.367], [6.836, 6.798, 23.665], [2.029, 3.448, 18.929], [3.333, 5.423, 22.198], [5.084, 8.086, 23.297], [7.541, 7.973, 18.61], [2.916, 4.553, 15.837], [6.749, 9.016, 16.058], [7.223, 5.159, 19.957], [10.338, 0.173, 22.198], [8.664, 10.556, 17.654], [1.583, 6.061, 18.007], [10.332, 3.988, 23.722], [5.083, 9.553, 21.909], [1.284, 1.693, 19.629], [5.267, 1.294, 19.523], [6.867, 3.91, 18.422], [9.129, 4.907, 15.796], [9.597, 1.804, 17.156], [0.035, 1.67, 15.478], [10.335, 6.799, 23.665], [3.335, 1.548, 23.671], [1.585, 4.302, 21.907], [6.756, 7.151, 16.792], [2.896, 10.26, 17.71], [8.586, 9.557, 21.905], [1.586, 1.576, 21.717], [8.587, 6.828, 21.711], [8.584, 2.836, 23.291], [10.335, 9.24, 23.722], [8.702, 9.729, 19.484], [6.831, 3.986, 23.718], [5.081, 1.574, 21.711], [6.835, 1.547, 23.662], [8.659, 6.581, 19.569], [1.644, 7.191, 19.643], [5.084, 6.825, 21.713], [5.806, 2.897, 15.622], [5.082, 2.837, 23.292], [8.584, 4.305, 21.904], [8.59, 1.577, 21.709], [10.334, 5.422, 22.196], [1.587, 6.824, 21.713], [6.834, 0.17, 22.196], [10.295, 0.278, 20.111], [3.334, 3.989, 23.724], [0.449, 9.472, 14.141], [6.833, 5.422, 22.196], [3.334, 0.171, 22.202], [-0.07, 5.59, 20.1], [1.176, 0.843, 17.82], [5.241, 6.977, 15.486], [2.527, 8.727, 18.826], [3.224, 0.813, 19.73], [1.587, 9.551, 21.905], [8.586, 8.089, 23.293], [7.839, 1.349, 15.267], [3.334, 6.797, 23.668], [10.334, 1.547, 23.668], [5.082, 4.303, 21.902], [3.181, 5.92, 20.035], [6.835, 9.238, 23.722], [6.875, 10.55, 20.096], [10.07, 2.691, 18.952], [8.302, 3.37, 17.001], [2.154, 0.955, 14.37], [3.09, 9.241, 13.374], [4.301, 5.198, 14.308], [7.318, 8.417, 12.922], [1.025, 5.21, 12.782], [0.321, 3.849, 16.521], [10.41, 1.131, 13.35], [10.012, 8.136, 19.594], [5.165, 0.455, 15.106], [0.931, 5.522, 10.804], [5.362, 8.76, 14.2], [10.389, 5.696, 14.495], [5.049, 3.278, 19.105], [3.028, 2.486, 12.07], [1.02, 3.182, 13.464], [8.194, 6.71, 15.545], [3.82, 2.78, 14.118], [1.628, 7.122, 13.164], [6.794, 1.82, 18.228], [9.498, 7.675, 13.889], [6.671, 0.374, 16.728], [3.622, 4.841, 18.162]]}, "run_times": ["melt and quench of 2 cells with the learned potential PET-MAD, 64 runs (165 atoms): 2,067 to 12,737 s each on 4 vCPUs (AMD EPYC, Intel Xeon).", "r²SCAN relaxation in VASP, 128 runs (165 atoms): 1,001 to 4,158 s each on 16 vCPUs (AMD EPYC, Intel Xeon).", "HSE06 single point in VASP, 4 runs (165 atoms): 1,374 to 1,859 s each on 16 vCPUs (AMD EPYC, Intel Xeon)."]}